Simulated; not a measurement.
{"formula": "RbCaMn2I8", "space_group": "P-3", "property": "Bader charges", "method": {"name": "r²SCAN+U+rVV10 (U = 1.7 eV on Mn), with Bader's analysis of the density", "program": "our DFT code", "known_error": "In our tests on over 100 crystals, our DFT code's and VASP's mean charges of an element differed by 0.01 e in the median, and by about 0.3 e at most, in perchlorates, where our DFT code's match a calculation with all the electrons."}, "notes": ["Sites are numbered by element in the order of the structure's list, and are given only where an element's atoms differ by 0.05 e or more.", "A Bader charge is not an oxidation state: in a salt it's usually smaller, and in an alloy it also counts how the atoms share the space.", "Our own script averages the atoms' charges, and gives any maximum of the density on a bond between two like atoms of a non-metal or metalloid to those atoms.", "Electrons between the atoms, as in an electride, count as an atom's unless the density has a maximum there.", "The values leave out spin–orbit coupling.", "The remaining notes are on the crystal's structure and ground state.", "r²SCAN+U+rVV10 can choose the wrong magnetic order, or give one to a crystal that really has none."], "caution": "The crystal's structure or ground state is in some doubt; see the notes after the results.", "structure": {"cell": {"a": 7.359, "c": 10.533}, "sites": [["Rb", "1a", 0, 0, 0], ["Ca", "1b", 0, 0, 0.5], ["Mn", "2d", "1/3", "2/3", 0.2498], ["I", "2d", "1/3", "2/3", -0.0032], ["I", "6g", 0.0231, 0.345, 0.678]], "relaxed_in": "r²SCAN+U+rVV10 (U = 1.7 eV on Mn)", "starting_structure": "a calculated one from the Alexandria database"}, "values": {"mean_charges_e": {"Rb": 0.89, "Ca": 1.51, "Mn": 1.16, "I": -0.59}, "charges_of_unlike_sites_e": {"I1": -0.52, "I2": -0.61}, "mean_basin_volumes_Å3": {"Rb": 35.0, "Ca": 14.4, "Mn": 16.1, "I": 51.5}}, "ground_state": {"method": "r²SCAN+U+rVV10", "program": "our DFT code", "energy_above_hull_meV_per_atom": 112, "magnetic_order": "ferromagnetic"}, "notes_on_the_results": {"notes": ["The remaining notes are on the crystal's structure and ground state.", "The ground state's Fermi level lies about 0.2 eV below a gap of about 3.2 eV, with 1 hole between them for every 12 atoms.", "The crystal comes out as a metal with its U, which suits insulators: a U favours moments, and an order of charges or orbitals that would open a gap can be missed."]}, "run_times": {"this_property": ["Our DFT code, r²SCAN+U+rVV10 single point with Bader charges (12 atoms, 192 k-points, spin-polarised): 81 s on 16 vCPUs (Intel Xeon)."]}}